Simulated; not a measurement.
{"formula": "Pr2O2Se", "space_group": "P-3m1", "property": "Seebeck coefficient against doping and temperature", "of": {"carriers": "electrons"}, "method": {"name": "Boltzmann equation at a constant relaxation time, on r²SCAN's bands with spin–orbit coupling", "program": "VASP 6.6.1 and BoltzTraP2 26.3.1", "known_error": "In our only tests with gaps over 1 eV in r²SCAN, on three oxides and TiCoSb, whose gaps reach 2.2 eV, it fell short of all 14 measured coefficients, typically by a third."}, "notes": ["The bands are VASP's, with its own PAW files, since our DFT code can't give spin–orbit coupling with the PAW files that we made to hold 4f in the core. So their gap without the coupling can differ from the ground state's.", "BoltzTraP2 interpolated the bands from 144 k-points that symmetry leaves distinct, and misses further points near the edges by about 1 meV.", "Each mass is that of one parabolic band with as many electrons and the same conductivity or Seebeck coefficient.", "The values without an axis are for grains of all orientations side by side.", "While one sign of carrier conducts, the coefficient depends on how the relaxation time changes with energy, and not on its length. The second set of values has scattering in proportion to the density of states, which in doped crystals missed measurements by more, nearly always falling short, and sometimes had the wrong sign.", "The highest power factor is sought among the dopings of 10¹⁷ to 10²¹ per cm³ that give the coefficient the carriers' own sign, and leave the Fermi level within 0.5 eV of the gap.", "Doping only moves the Fermi level in the static crystal's bands, which is crude at 10²¹ per cm³. Phonon drag and polarons are left out, and whether the crystal can be so doped or so heated isn't calculated.", "The remaining notes are on the crystal's structure and ground state.", "Pr is calculated as trivalent, with its 4f electrons held in the core, so their moment and levels are left out. Its PAW file is pslibrary's, regenerated with an added f projector that was set by agreement with VASP.", "Pr's filled 4f level can really lie above the anions' bands, and narrow the gap greatly.", "The gap in r²SCAN is usually too narrow, unless a real 4f level lies inside it."], "caution": "The crystal's structure or ground state is in some doubt; see the notes after the results.", "values": {"net_doping_per_cm3": [1e+18, 1e+19, 1e+20, 1e+21], "seebeck_coefficient_microvolt_per_K": {"300 K": [-493, -298, -124, -31], "600 K": [-585, -388, -199, -63], "900 K": [-640, -442, -249, -94]}, "seebeck_coefficient_with_scattering_by_density_of_states_microvolt_per_K": {"300 K": [-441, -248, -87, -9], "600 K": [-531, -334, -150, -19], "900 K": [-582, -384, -192, -35]}, "seebeck_coefficient_by_axis_microvolt_per_K": {"a": {"300 K": [-493, -298, -123, -31], "600 K": [-584, -387, -198, -61], "900 K": [-638, -440, -247, -91]}, "c": {"300 K": [-494, -299, -125, -34], "600 K": [-587, -390, -202, -68], "900 K": [-645, -447, -255, -102]}}, "conductivity_over_relaxation_time_1e18_per_ohm_m_s": {"300 K": [0.044, 0.44, 4.2, 34], "600 K": [0.041, 0.41, 4.0, 33], "900 K": [0.038, 0.38, 3.8, 31]}, "conductivity_over_relaxation_time_by_axis_1e18_per_ohm_m_s": {"a": {"300 K": [0.049, 0.49, 4.7, 37], "600 K": [0.046, 0.46, 4.5, 35], "900 K": [0.042, 0.42, 4.1, 33]}, "c": {"300 K": [0.034, 0.34, 3.3, 28], "600 K": [0.032, 0.32, 3.2, 27], "900 K": [0.03, 0.3, 3.0, 26]}}, "fermi_level_above_the_conduction_band_bottom_eV": {"300 K": [-0.08, -0.02, 0.07, 0.32], "600 K": [-0.22, -0.1, 0.04, 0.31], "900 K": [-0.39, -0.21, -0.01, 0.28]}, "conductivity_mass_in_electron_masses": {"300 K": [0.64, 0.64, 0.66, 0.83], "600 K": [0.68, 0.68, 0.7, 0.86], "900 K": [0.73, 0.73, 0.75, 0.92]}, "seebeck_mass_in_electron_masses": {"300 K": [1.0, 1.0, 1.0, 1.0], "600 K": [1.0, 1.0, 1.0, 1.1], "900 K": [1.0, 1.0, 1.0, 1.1]}, "highest_power_factor_over_relaxation_time_1e10_W_per_m_K2_s": {"300 K": 6.5, "600 K": 17, "900 K": 30}, "doping_at_that_power_factor_per_cm3": {"300 K": 9e+19, "600 K": 2e+20, "900 K": 4e+20}, "seebeck_coefficient_at_that_power_factor_microvolt_per_K": {"300 K": -134, "600 K": -139, "900 K": -144}, "gap_of_these_bands_eV": 2.39}, "structure": {"cell": {"a": 4.047, "c": 7.104}, "sites": [["Pr", "2d", "1/3", "2/3", 0.288], ["O", "2d", "1/3", "2/3", 0.6256], ["Se", "1a", 0, 0, 0]], "relaxed_in": "r²SCAN", "starting_structure": "a measured one from the Crystallography Open Database"}, "ground_state": {"method": "r²SCAN", "program": "our DFT code", "energy_above_hull_meV_per_atom": 0, "magnetic_order_without_4f_moments": "none"}, "notes_on_the_results": {"notes": ["The bands have a gap of 2.39 eV, against a gap of 2.54 eV without spin–orbit coupling. The 4f electrons of Pr are held in the core. That leaves out their moments, which would scatter the carriers, and their levels, which may lie in the gap and trap them.", "Within 0.3 eV of their bottom, the conduction bands have minima at K (2 valleys). Valleys with a barrier of under 15 meV between them count as one.", "The remaining notes are on the crystal's structure and ground state.", "Learned potentials relaxed some other structures of this formula and put them higher, and DFT didn't calculate them, so one may still be lower."]}, "run_times": {"this_property": ["VASP, r²SCAN single point, 2 runs (5 atoms): 18 s (75 k-points, light settings) and 36 s (243 k-points) on 4 vCPUs (Intel Xeon).", "VASP, r²SCAN single point with band energies (5 atoms, 144 k-points, bands at 104 k-points): 93 s on 4 vCPUs (Intel Xeon).", "VASP, r²SCAN+SOC single point with band energies, 3 runs (5 atoms, 144 k-points): from 2.7 min (bands at 38 k-points) to 5.0 min (bands at 92 k-points) on 16 vCPUs, summing to 12 min.", "BoltzTraP2, band interpolation and Boltzmann transport (5 atoms, 4 bands, 144 irreducible k-points): 6 s on 4 vCPUs (AMD EPYC).", "BoltzTraP2, band interpolation and search for valleys (5 atoms, 4 bands, 144 irreducible k-points): 3 s on 4 vCPUs (AMD EPYC).", "Together these used 3.3 vCPU-hours."]}}